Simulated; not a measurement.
{"what": "The least recoil energy that knocks SiF(OH) off a surface, as in sputtering and in the ion step of plasma atomic layer etching", "surface": "a rearranged form of amorphous SiO₂ with free OH, then modified (added HF: 1 in the cell, or 0.7 per nm²)", "kick": "It's given to the group SiF(OH), led by its Si, along the outward normal. All its atoms get the same velocity, whereas a real collision usually hits one. Of a recoil of the Si alone, only 44% would be the motion of the group as a whole, so its threshold could be quite different.", "series": "Other records change the material, its ending, the modifier, its coverage, the kicked atoms or the angle.", "method": "Born–Oppenheimer molecular dynamics in plane-wave PAW DFT, with r²SCAN in VASP, a cutoff of 400 eV and no dipole correction. It has Γ alone, Gaussian smearing of 0.08 eV, whose free energy it follows, and the PAW files F, H, O and Si.", "search": "The kicked atoms are given one common velocity, and the rest start still, at 0 K. Velocity Verlet moves them on VASP's forces, with no thermostat and a time step that keeps each move under about 0.1 Å. As bonds stretch, the electrons are solved again from spin-polarised starts, and a lower state is taken. A trial near the threshold then goes back to about where that state became the lower. The energy that it still gains is added to the outward motion of the kicked atoms and their ligands. A trial ends once the leading atom has turned back, or has come clear, with whatever it carries, by 2.5 Å more than the covalent radii's sum and at least 4 Å, or by 0.8 Å less once it's over the whole slab and pulled by under 0.2 eV/Å. One that does neither in 1.6 ps or 700 steps, or that nears the slab's next image, counts as not leaving. One that is clear counts as leaving if it has energy to spare. That is its kinetic energy along the normal, less the binding that remains and the numerical drift of the total energy, of which a hot molecule, or one with atoms that weren't kicked, is charged only its rise's share. The binding comes from the slab and the fragment calculated apart, each neutral and as it stands. Kicks are tried until one that takes it off and one that doesn't lie within 6%. That assumes that a stronger kick never does less, which can fail where the atom runs into others or can take them with it. Where that seemed likely, a weaker kick was tried too.", "limits": "This is one site and one direction, and counts only the first flight. What leaves is taken to be neutral, and the electrons stay in their lowest state that was found. Their total spin is free to change, which a real flight may be too quick for, and would then cost more. There are no vibrations, which would spread the threshold, and no spin–orbit coupling, which would lower it for a heavy open-shell atom. It isn't the ion energy at which sputtering begins, since an ion passes on only part of its energy, and that has to be turned outwards.", "check_against_measurements": "Three thresholds in r²SCAN were checked against electron-beam damage. A threshold's largest part is the energy to free an atom, which was checked by 24 elements' cohesive energies, without zero-point or spin–orbit terms. In r²SCAN those are a mean of 0.36 eV (6%) off, and the differences between elements 0.51 eV (25%), of which 94% have the right sign. The three thresholds meet the marks that were set beforehand, and those differences miss theirs, of 20%. Neither check has a surface of this sort, so it's unchecked.", "slab": "FH₉O₅₈Si₂₉, over 145 Å². The slab was cut from a glass that the learned potential PET-MAD-S 1.6 quenched from the melt, and that r²SCAN+rVV10 relaxed to zero stress. Its lower part is held, and the cut bonds there are capped with H or OH. That potential chose which silanols to condense, and annealed the top, and r²SCAN+rVV10 then chose among several forms. This is one patch of 1.5 nm² of one glass, whose sites differ from each other and from other patches'. It has strained small rings, and hollows about 5 Å deep. Its two silanols are a vicinal pair, with no hydrogen bond. One top Si is strongly flattened, and may be unusually reactive. All that, and any count in its name, describes the surface as it was first made. A further search with nothing added, on learned potentials and then in DFT, found a rearranged form, which is the start here. Its energy against the first, in eV a cell, is -2.41 in r²SCAN+rVV10, -2.19 in RPBE and -2.13 in rev-vdW-DF2. Back bonds broken: 4 Si–O. New ones: 4 Si–O. Pairs of tetrahedra that share an edge, which may be unusually reactive: 1, against 0 at first. A real surface needn't have this form. The modified layer is the lowest, in r²SCAN+rVV10 in our DFT code, of those that learned potentials proposed after 3,280 trial structures. A plasma leaves a layer that is less ordered, and often thicker. Its lattice is r²SCAN+rVV10's, from our DFT code. Its free atoms were relaxed in r²SCAN in VASP, to a largest force of 0.04 eV/Å.", "threshold_in_r²SCAN": {"eV": 18.1, "between_eV": [17.68, 18.65], "found": "where the spare energy vanishes, by interpolation", "the_Si_leaves_just_above_it_as": "SiFO(OH)"}, "the_kicked_atoms": {"about": "In r²SCAN, before the kick. Bonds are judged by distance, up to 1.25 times the covalent radii's sum, but none is counted between a compound's cations, and only one for an H on a non-metal. Bader's charges scatter by about 0.1 e between like atoms.", "kicked_mass_Da": 64.1, "depth_of_the_Si_under_the_highest_atom_Å": 1.39, "bonds_to_the_rest_Å": {"Si–O": [1.62, 1.63]}, "bonds_within_the_group_Å": {"Si–O": [1.6], "Si–F": [1.58], "O–H": [0.97]}, "Bader_charges_e": {"the_kicked_Si": 3.24, "the_whole_group": 1.61, "mean_of_the_atoms_that_hold_it": {"O": -1.61}}, "the_slab's_gap_on_these_k_points_eV": 6.43}, "frozen_removal_energy": {"about": "The energy to take the kicked atoms far away with every atom frozen, theirs and the slab's, as single points on the r²SCAN structure. The slab and the free atoms are each neutral, and each the lowest that a few starting spins led to. The other methods start from r²SCAN's electronic states, and only rVV10 has long-range dispersion. Nothing relaxes, so it's more than a desorption energy.", "eV": {"r²SCAN": 11.03, "r²SCAN+rVV10": 11.21, "PBEsol": 11.06, "RPBE": 9.84, "HSE06": 10.8}, "the_methods": "agree that it costs energy", "spread_eV": 1.37, "spread_%_of_r²SCAN's": 12.4, "moments_in_r²SCAN_μB": {"free SiF(OH)": 0, "the slab that is left": 2.0}}, "trials_in_r²SCAN": [{"kick_eV": 15.74, "outcome": "the Si turned back", "after_fs": 84, "steps_calculated": 65, "highest_rise_of_the_group's_centre_Å": 2.11, "drift_of_the_total_energy_%_of_the_kick": 1.0}, {"kick_eV": 17.68, "outcome": "SiFO(OH) comes clear, but would fall back", "after_fs": 154, "steps_calculated": 121, "highest_rise_of_the_group's_centre_Å": 2.75, "kinetic_energy_along_the_normal_eV": 0.08, "binding_that_remains_eV": 0.26, "spare_eV": -0.25, "drift_of_the_total_energy_%_of_the_kick": 1.7}, {"kick_eV": 18.65, "outcome": "SiFO(OH) leaves", "after_fs": 107, "steps_calculated": 86, "highest_rise_of_the_group's_centre_Å": 3.03, "kinetic_energy_along_the_normal_eV": 0.69, "binding_that_remains_eV": 0.3, "spare_eV": 0.29, "drift_of_the_total_energy_%_of_the_kick": 1.4}, {"kick_eV": 19.68, "outcome": "SiFO(OH) leaves", "after_fs": 100, "steps_calculated": 81, "highest_rise_of_the_group's_centre_Å": 3.31, "kinetic_energy_along_the_normal_eV": 1.48, "binding_that_remains_eV": 0.24, "spare_eV": 1.2, "gained_by_changes_of_spin_state_eV": 0.04, "drift_of_the_total_energy_%_of_the_kick": 0.5}], "the_slowest_flight_that_left": {"about": "In r²SCAN, after the kick of 18.65 eV. The rise, the kinetic energy and the pull are along the normal, for the centre of mass of the kicked atoms with any ligands that hung on them, less any that have broken away. Their moment is that within the PAW spheres, which hold only part of it.", "columns": ["fs", "rise_Å", "kinetic_energy_eV", "the_cell's_potential_energy_eV", "pull_back_eV_per_Å", "moment_μB"], "rows": [[7.19, 0.53, 16.29, 2.15, 7.58, 0.0], [15.5, 1.06, 11.64, 5.53, 9.12, 0.0], [23.93, 1.52, 7.55, 8.26, 8.89, 0.0], [36.54, 2.01, 3.21, 11.27, 8.51, 0.0], [61.71, 2.5, 0.91, 12.2, -0.21, 0.0], [103.71, 3.0, 0.23, 14.11, 0.86, 0.0]], "hardest_pull_eV_per_Å": 9.12, "at_a_rise_of_Å": 1.2, "as_SiFO(OH)_comes_clear": {"angle_from_the_normal_deg": 38, "kinetic_energy_of_its_sideways_motion_eV": 0.43, "kinetic_energy_of_its_rotation_and_vibration_eV": 2.18, "kinetic_energy_of_the_slab_eV": 1.95, "largest_move_of_an_atom_of_the_slab_Å": 1.47}}, "tests_of_the_method": {"The frozen removal energy in r²SCAN on a shifted 2×2 mesh": {"eV": 11.03, "difference_eV": 0.0, "difference_%": 0.0}}, "structure": {"about": "In Å, with atoms counted from 0.", "cell": [[12.048, 0.0, 0.0], [-0.184, 12.041, 0.0], [0.0, 0.0, 25.5]], "symbols": ["O", "Si", "Si", "Si", "O", "Si", "O", "O", "O", "O", "O", "O", "O", "O", "O", "O", "Si", "Si", "Si", "Si", "Si", "O", "O", "O", "O", "O", "H", "H", "O", "O", "H", "H", "H", "H", "Si", "Si", "O", "O", "O", "O", "Si", "O", "O", "Si", "O", "Si", "O", "Si", "O", "Si", "Si", "Si", "O", "O", "O", "Si", "Si", "O", "Si", "O", "Si", "Si", "Si", "Si", "O", "O", "O", "O", "Si", "Si", "Si", "Si", "O", "O", "O", "O", "O", "O", "O", "O", "O", "O", "O", "O", "O", "O", "O", "O", "O", "H", "O", "O", "O", "O", "H", "H", "F"], "positions": [[8.161, 3.645, 3.092], [6.606, 3.958, 3.436], [6.571, 8.685, 3.449], [0.771, 0.764, 3.654], [7.192, 10.182, 3.744], [9.444, 3.98, 4.027], [5.076, 8.57, 4.086], [7.549, 7.546, 4.092], [5.941, 2.668, 4.148], [2.237, 0.405, 4.21], [6.488, 5.182, 4.481], [9.145, 0.083, 4.704], [11.695, 0.874, 4.784], [9.067, 5.368, 4.81], [3.884, 10.753, 4.875], [9.703, 2.679, 4.951], [7.654, 6.183, 4.968], [7.948, 10.878, 5.0], [10.2, 1.178, 5.301], [4.285, 9.267, 5.312], [3.326, 0.06, 5.346], [8.806, 9.659, 5.647], [2.968, 8.441, 5.835], [6.863, 11.426, 6.101], [5.329, 9.28, 6.562], [2.308, 11.819, 6.685], [5.891, 4.253, 2.189], [6.495, 8.504, 2.0], [0.771, 2.226, 2.933], [0.269, 11.59, 2.618], [10.634, 4.226, 3.212], [2.94, 4.14, 3.884], [1.397, 2.37, 2.221], [11.44, 11.547, 2.236], [2.892, 4.316, 5.331], [5.288, 2.577, 5.643], [4.448, 1.19, 5.665], [2.847, 5.905, 5.519], [4.284, 3.789, 5.928], [7.386, 6.522, 6.514], [2.827, 7.045, 6.641], [6.377, 2.851, 6.818], [10.264, 1.08, 6.923], [9.403, 9.649, 7.141], [10.998, 9.871, 7.204], [1.239, 3.234, 7.716], [9.049, 8.216, 7.756], [7.269, 11.632, 7.689], [8.985, 3.311, 7.335], [5.076, 8.365, 7.908], [7.854, 7.157, 7.908], [7.566, 2.711, 7.886], [1.461, 6.817, 7.481], [7.708, 1.119, 8.053], [8.634, 10.809, 7.956], [2.009, 0.21, 8.177], [11.741, 10.185, 8.611], [6.212, 11.128, 8.807], [0.936, 6.024, 8.807], [0.873, 9.122, 8.934], [3.561, 10.29, 9.983], [6.485, -1.039, 10.442], [1.301, 8.465, 10.374], [10.573, 8.827, 11.003], [4.172, 7.042, 7.579], [10.634, 9.925, 9.783], [8.551, 6.055, 8.843], [1.737, 3.566, 6.201], [10.269, 2.423, 7.845], [8.928, 3.195, 10.286], [9.921, 6.008, 9.728], [8.262, 0.935, 12.148], [11.683, 3.132, 7.617], [2.837, 11.555, 9.25], [4.227, 9.239, 8.947], [7.337, -2.382, 10.847], [6.517, 7.884, 8.532], [8.565, 2.453, 11.663], [1.914, 1.845, 8.259], [7.53, 3.326, 9.399], [-0.699, 5.965, 8.917], [0.526, -0.379, 8.509], [9.66, 0.177, 12.279], [9.951, 7.375, 10.604], [1.53, 4.502, 8.711], [9.985, 2.252, 9.437], [1.535, 6.875, 10.076], [12.128, 8.618, 11.438], [7.217, 0.203, 11.135], [9.774, -0.789, 12.315], [9.67, 4.628, 10.557], [4.75, 10.872, 10.915], [2.553, 9.362, 10.873], [9.658, 9.45, 12.188], [8.702, 9.395, 11.987], [7.155, -3.158, 10.291], [7.517, 1.039, 13.541]], "held_atoms": [0, 1, 2, 3, 4, 5, 6, 7, 8, 9, 10, 11, 12, 13, 14, 15, 16, 17, 18, 19, 20, 21, 22, 23, 24, 25, 26, 27, 28, 29, 30, 31, 32, 33], "kicked_atoms": [71, 82, 89, 96], "direction_of_the_kick": [0, 0, 1], "moves_of_over_0.2_Å_by_the_end_of_the_trial_at_18.65_eV": {"O 41": [-0.1, 0.07, 0.29], "Si 47": [0.05, -0.04, 0.26], "O 48": [0.02, 0.08, 0.89], "Si 51": [-0.23, -0.23, 0.35], "O 53": [0.22, 0.0, -0.34], "O 54": [-0.04, -0.19, 0.11], "O 57": [0.39, 0.41, 0.59], "Si 61": [0.05, -0.08, 0.81], "O 65": [-0.05, -0.22, -0.05], "Si 68": [0.1, -0.26, 0.34], "Si 69": [0.09, 0.07, -0.46], "Si 70": [-0.03, -0.08, 0.24], "Si 71": [0.23, 0.95, 3.28], "O 72": [0.01, -0.12, 0.4], "O 74": [0.32, 0.19, 0.06], "O 75": [0.01, -0.19, 0.25], "O 77": [0.99, -0.06, 2.87], "O 79": [-0.14, -0.54, 0.44], "O 80": [0.0, -0.3, 0.3], "O 82": [-0.87, 0.5, 4.01], "O 83": [0.02, -0.1, 0.21], "O 85": [0.13, -0.27, 0.32], "O 88": [-0.28, -0.53, 1.34], "H 89": [-0.83, 0.55, 3.74], "O 90": [-0.15, -0.11, 0.07], "O 91": [-0.02, -0.15, 0.21], "O 93": [0.12, -0.09, 0.15], "H 94": [0.11, 0.04, 0.23], "F 96": [-0.53, 1.29, 1.81]}}, "run_times": ["r²SCAN relaxation in VASP (97 atoms): 983 s on 16 vCPUs (AMD EPYC).", "single point in VASP (r²SCAN), 7 runs (92 to 97 atoms): 90 to 1,043 s each on 16 vCPUs (AMD EPYC, Intel Xeon).", "single points of a free atom or molecule in VASP, in several spin states (r²SCAN), 4 runs (4 to 5 atoms): 49 to 66 s each on 16 vCPUs (AMD EPYC, Intel Xeon).", "a leg of a r²SCAN trajectory in VASP, 8 runs (97 atoms): 1,079 to 5,160 s each on 16 vCPUs (AMD EPYC, Intel Xeon).", "single points in VASP (r²SCAN, r²SCAN+rVV10, PBEsol, RPBE), 2 runs (93 to 97 atoms): 163 to 716 s each on 16 vCPUs (AMD EPYC, Intel Xeon).", "single points of a free atom or molecule in VASP, in several spin states (r²SCAN, r²SCAN+rVV10, PBEsol, RPBE) (4 atoms): 66 s on 16 vCPUs (Intel Xeon).", "r²SCAN single point in VASP, with Bader's charges by critic2 (97 atoms): 128 s on 16 vCPUs (AMD EPYC).", "single points in VASP (r²SCAN, HSE06), 2 runs (93 to 97 atoms): 419 to 1,002 s each on 16 vCPUs (AMD EPYC, Intel Xeon).", "single points of a free atom or molecule in VASP, in several spin states (r²SCAN, HSE06) (4 atoms): 60 s on 16 vCPUs (Intel Xeon)."]}